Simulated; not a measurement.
{"subject": "Diffusion of S along the coincidence interface of Mo(110) with Si-terminated 3C-SiC(111)", "series": ["Solutes and the host's own atoms diffusing along the coincidence interface of Mo(110) with Si-terminated 3C-SiC(111), in which the moving element changes", "Diffusion of S along interfaces of Mo (bcc), in which the liner or cap changes"], "method": "Plane-wave PAW r²SCAN, at a cutoff of 450 eV, with no spin–orbit coupling, zero-point energy, tunnelling or entropy. The periodic cell has 150 sites and one defect, 8.2 Å from its images. Its size is fixed, as are the atoms at its second interface, 13.0 Å away through the Mo and 10.1 Å on the other side. The perfect crystal's cell has 128 sites, and meshes that are about as dense. A learned potential proposed the defect's forms and the hops between them, some of several atoms at once, from 4.5 Å into the Mo, where heights are negative, to 1.0 Å beyond the interface. The guest wasn't tried on the sites of the SiC or inside that, where it may lie lower. An optimiser of ours then relaxed on r²SCAN's forces the forms that might be lowest, and the forms and saddles of the lowest routes, aiming at 0.03 eV/Å, on 5 k-points and with a Gaussian smearing of 0.25 eV. Those runs had no spin. It passed by those of the host's hops that the potential, corrected by the case's DFT results, put about 0.3 eV or more under their route's top. For some lesser hop it found only a path that stays under the route's top, and no saddle. Hops in which atoms pass from site to site in a ring round the cell were left out. Each relaxed hop was traced from end to end, in steps that move no atom by more than about 1 Å, so a short one may have no points but its ends and its top. No frequencies were calculated. Each energy is a single point on 30 k-points, with a search for lower electronic states, extrapolated from a smearing of 0.15 eV. There the program solves a few k-points and interpolates to the rest, and the search's trials take a coarser mesh. The other methods are such single points on r²SCAN's deciding structures, on 30 k-points, scaled to their own volume of Mo: PBEsol (390 eV, lengths × 0.9932) and RPBE (390 eV, lengths × 1.008). Lengths, charges and moments are r²SCAN's. A route is a chain of hops that carries S on without end, at least partly along the named direction, and its migration barrier is its highest point over that defect's lowest form. A guest and its vacancy or extra atom travel together, within about half the cell's width, so routes on which they part are left out. Each activation energy counts from the lowest state in its own cell, so where the interface binds the mover it can have a higher one than the crystal and still carry more. An activation energy adds the cost of forming that defect from the lowest state of S in the same cell, with the host's atoms taken from or given to the perfect crystal.", "known_errors": "In random cases without a gap, a second search, twice as hard and on another potential, changed the easiest direction's value by 0.03 eV on average (2% of the mean value), and by over 0.1 eV in 4 of 32, and the other direction's by 0.02 eV on average (1% of the mean value), and by over 0.1 eV in 3 of 32. In tests, mostly of metals' grain boundaries, a new search in a cell of about twice the area changed the easiest direction's value by 0.15 eV on average (8% of the mean value), and by over 0.1 eV in 7 of 12, and the other direction's by 0.13 eV on average (6% of the mean value), and by over 0.1 eV in 3 of 11. One ordered boundary or interface at 0 K isn't a real one, which is more disordered and has many routes.", "lab_check": "This sort missed its lab check, of activation energies along wires' interfaces. Differences between liners or caps were off by 0.39 eV, or 128% of their measured size. Real liners and caps are often amorphous, and ours are crystals.", "clean_interface": {"method": "r²SCAN", "surface_cells_of_wire_and_partner": [6, 5], "angle_between_their_shortest_lattice_vectors_deg": 19.5, "wire_strain_percent": 0, "partner_principal_strains_percent": [2.3, 0.2], "wire_thickness_A": 13.0, "partner_thickness_A": 10.2, "wire_atoms_in_a_full_layer": 12, "wire_atoms_added_at_the_interface": -2, "wires_outer_layers": [{"atoms": 10, "spacing_from_the_partners_first_layer_A": 1.9}], "pairs_across_the_interface": {"Mo-C": {"shortest_A": 2.52, "within_2.76_A": {"pairs_per_nm2": 11.9, "mean_A": 2.53}}, "Mo-Si": {"shortest_A": 2.52, "within_3.18_A": {"pairs_per_nm2": 35.6, "mean_A": 2.62}}}, "work_of_separation_J_m2": 4.15, "parted_face": "The faces keep the interface's own arrangement or number of atoms, so they aren't both perfect.", "work_of_adhesion_against_a_perfect_face_J_m2": 3.71, "work_of_parting_one_layer_within_the_wire_J_m2": 5.89, "found_by": "learned potentials' searches over translations and the number of the wire's atoms, with the lowest forms relaxed in r²SCAN. The orientation and termination were chosen, and the interface was kept sharp."}, "in_the_perfect_crystal": [{"defect": "S on a site", "searched": {"PET-MAD": {"starts": 5, "forms": 1}, "r²SCAN": {"forms": 1}}, "forms": [{"form": "A", "S": {"neighbours_A": {"Mo": [2.55, 2.57, 2.59, 2.61, 2.82, 2.85, 2.87, 2.9, 2.97, 3.16, 3.17]}, "next_atom_beyond_those_A": 3.2, "Voronoi_volume_A3": 15.5, "from_the_nearest_Mo_site_A": 0.23, "Bader_charge_e": -1.05}, "over_the_lowest_form_eV": {"r²SCAN": 0.0}}], "lowest_form_over_the_lowest_state_of_S_here_eV": {"r²SCAN": 0.0, "PBEsol": 0.0, "RPBE": 0.0}}, {"defect": "S in place of Mo, with one Mo vacancy", "not_calculated": "The learned potential put this defect's forms, and any routes that it found, over 1 eV above another's."}, {"defect": "S as an interstitial, or on a site beside an interstitial Mo atom", "searched": {"PET-MAD": {"starts": 35, "forms": 1, "paths": 18}, "r²SCAN": {"forms": 1, "paths": 1}}, "forms": [{"form": "A", "S": {"neighbours_A": {"Mo": [2.14, 2.14, 2.3, 2.3, 2.3, 2.3]}, "next_atom_beyond_those_A": 3.56, "Voronoi_volume_A3": 11.3, "from_the_nearest_Mo_site_A": 1.57, "Bader_charge_e": -1.26}, "over_the_lowest_form_eV": {"r²SCAN": 0.0}}], "lowest_form_over_the_lowest_state_of_S_here_eV": {"r²SCAN": 2.59, "PBEsol": 2.84, "RPBE": 2.49}, "main_hops": [{"hop": 1, "between_forms": ["A", "A"], "atoms_that_move_A": [["S", 1.58]], "S_at_the_top": {"neighbours_A": {"Mo": [2.15, 2.15, 2.18, 2.23]}, "next_atom_beyond_those_A": 2.58, "Voronoi_volume_A3": 12.0, "Bader_charge_e": -1.17}, "top_over_its_two_ends_eV": {"r²SCAN": [0.31, 0.31]}, "top_over_the_lowest_form_eV": {"r²SCAN": 0.31}}], "lowest_route_in_any_direction": {"hops_in_a_repeat": 2, "repeat_A": 3.15, "highest_hop": 1, "migration_barrier_eV": {"r²SCAN": 0.31, "PBEsol": 0.27, "RPBE": 0.25}}}], "at_the_interface": [{"defect": "S on a site", "searched": {"PET-MAD": {"starts": 27, "forms": 11}, "r²SCAN": {"forms": 2}}, "forms": [{"form": "A", "S": {"height_A": -1.42, "neighbours_A": {"Mo": [2.32, 2.35, 2.38, 2.45]}, "next_atom_beyond_those_A": 2.75, "Voronoi_volume_A3": 16.2, "from_the_nearest_Mo_site_A": 0.86, "Bader_charge_e": -0.98}, "over_the_lowest_form_eV": {"r²SCAN": 0.0}}], "lowest_form_over_the_lowest_state_of_S_here_eV": {"r²SCAN": 0.0, "PBEsol": 0.0, "RPBE": 0.0}}, {"defect": "S in place of Mo, with one Mo vacancy", "searched": {"PET-MAD": {"starts": 249, "forms": 287, "paths": 637}, "r²SCAN": {"forms": 46, "paths": 36, "further_tops_looked_at": 37}}, "forms": [{"form": "A", "S": {"height_A": -1.44, "neighbours_A": {"Mo": [2.45, 2.47, 2.55, 2.72, 2.99, 3.02], "Si": [2.57]}, "next_atom_beyond_those_A": 3.22, "Voronoi_volume_A3": 18.5, "from_the_nearest_Mo_site_A": 1.24, "Bader_charge_e": -1.01}, "emptiest_Mo_site_before_it_was_emptied": {"height_A": -0.94, "neighbours_A": {"Mo": [2.46, 2.75, 2.91, 3.08, 3.08], "C": [2.53], "Si": [2.56, 2.59, 2.7]}, "next_atom_beyond_those_A": 3.13, "Voronoi_volume_A3": 16.5}, "nearest_atom_to_that_site_now_A": 1.69, "S_to_that_A": 1.69, "over_the_lowest_form_eV": {"r²SCAN": 0.0}}, {"form": "B", "S": {"height_A": -1.42, "neighbours_A": {"Mo": [2.35, 2.38, 2.4, 2.46, 2.54]}, "next_atom_beyond_those_A": 2.84, "Voronoi_volume_A3": 15.9, "from_the_nearest_Mo_site_A": 1.49, "Bader_charge_e": -1.03}, "emptiest_Mo_site_before_it_was_emptied": {"height_A": -0.97, "neighbours_A": {"Mo": [2.5, 2.96, 2.99, 3.0, 3.05, 3.09, 3.16, 3.18, 3.19, 3.21], "C": [2.54], "Si": [2.55, 2.62, 2.72]}, "next_atom_beyond_those_A": 3.91, "Voronoi_volume_A3": 16.4}, "nearest_atom_to_that_site_now_A": 2.21, "S_to_that_A": 3.89, "over_the_lowest_form_eV": {"r²SCAN": 1.14}}, {"form": "C", "S": {"height_A": -2.59, "neighbours_A": {"Mo": [2.4, 2.4, 2.43, 2.5, 2.67, 2.89]}, "next_atom_beyond_those_A": 3.23, "Voronoi_volume_A3": 17.1, "from_the_nearest_Mo_site_A": 0.8, "Bader_charge_e": -1.06}, "emptiest_Mo_site_before_it_was_emptied": {"height_A": -0.94, "neighbours_A": {"Mo": [2.46, 2.75, 2.91, 3.08, 3.08], "C": [2.53], "Si": [2.56, 2.59, 2.7]}, "next_atom_beyond_those_A": 3.13, "Voronoi_volume_A3": 16.5}, "nearest_atom_to_that_site_now_A": 2.26, "S_to_that_A": 2.37, "over_the_lowest_form_eV": {"r²SCAN": 1.17}}, {"form": "D", "S": {"height_A": -1.43, "neighbours_A": {"Mo": [2.36, 2.37, 2.37, 2.4, 2.62], "Si": [2.81, 2.87]}, "next_atom_beyond_those_A": 3.14, "Voronoi_volume_A3": 15.7, "from_the_nearest_Mo_site_A": 1.07, "Bader_charge_e": -1.0}, "emptiest_Mo_site_before_it_was_emptied": {"height_A": -0.94, "neighbours_A": {"Mo": [2.45, 2.75, 3.0, 3.02, 3.05], "Si": [2.52, 2.62, 2.75], "C": [2.53]}, "next_atom_beyond_those_A": 3.13, "Voronoi_volume_A3": 16.7}, "nearest_atom_to_that_site_now_A": 2.19, "S_to_that_A": 5.05, "over_the_lowest_form_eV": {"r²SCAN": 1.22}}, {"form": "E", "S": {"height_A": -1.32, "neighbours_A": {"Mo": [2.34, 2.4, 2.4, 2.49], "Si": [2.59]}, "next_atom_beyond_those_A": 2.98, "Voronoi_volume_A3": 16.3, "from_the_nearest_Mo_site_A": 0.79, "Bader_charge_e": -1.03}, "emptiest_Mo_site_before_it_was_emptied": {"height_A": -3.2, "neighbours_A": {"Mo": [2.45, 2.66, 2.7, 2.72, 2.75, 2.76, 2.78]}, "next_atom_beyond_those_A": 3.09, "Voronoi_volume_A3": 16.3}, "nearest_atom_to_that_site_now_A": 1.94, "S_to_that_A": 3.22, "over_the_lowest_form_eV": {"r²SCAN": 1.87}}], "lowest_form_over_the_lowest_state_of_S_here_eV": {"r²SCAN": 0.66, "PBEsol": 0.83, "RPBE": 0.66}, "main_hops": [{"hop": 1, "between_forms": ["one that isn't listed", "one that isn't listed"], "atoms_that_move_A": [["Mo", 3.17]], "Mo_at_the_top": {"height_A": -1.19, "neighbours_A": {"S": [2.47], "Mo": [2.5, 2.61, 2.68, 2.8], "Si": [2.59, 2.71], "C": [2.94]}, "next_atom_beyond_those_A": 3.24, "Voronoi_volume_A3": 17.6, "Bader_charge_e": 0.28}, "top_over_the_lowest_form_eV": {"r²SCAN": 2.55}}, {"hop": 2, "between_forms": ["E", "C"], "atoms_that_move_A": [["Mo", 2.68], ["S", 1.7]], "S_at_the_top": {"height_A": -1.61, "neighbours_A": {"Mo": [2.38, 2.39, 2.44, 2.48, 2.52], "Si": [2.77]}, "next_atom_beyond_those_A": 3.22, "Voronoi_volume_A3": 16.5, "Bader_charge_e": -1.02}, "top_over_its_two_ends_eV": {"r²SCAN": [0.76, 1.46]}, "top_over_the_lowest_form_eV": {"r²SCAN": 2.63}}, {"hop": 3, "between_forms": ["one that isn't listed", "one that isn't listed"], "atoms_that_move_A": [["Mo", 2.86]], "Mo_at_the_top": {"height_A": -1.33, "neighbours_A": {"Mo": [2.35, 2.56, 2.59], "Si": [2.56]}, "next_atom_beyond_those_A": 2.86, "Voronoi_volume_A3": 18.8, "Bader_charge_e": 0.12}, "top_over_the_lowest_form_eV": {"r²SCAN": 2.89}}, {"hop": 4, "between_forms": ["B", "D"], "atoms_that_move_A": [["S", 3.69]], "S_at_the_top": {"height_A": -1.01, "neighbours_A": {"Mo": [2.31, 2.37, 2.38], "Si": [2.4]}, "next_atom_beyond_those_A": 2.72, "Voronoi_volume_A3": 16.6, "Bader_charge_e": -1.15}, "top_over_its_two_ends_eV": {"r²SCAN": [1.76, 1.68]}, "top_over_the_lowest_form_eV": {"r²SCAN": 2.9}}], "lowest_route_along_[-111]": {"hops_in_a_repeat": 16, "repeat_A": {"[-111]": 5.46, "[1-12]": 0.0}, "highest_hop": 2, "migration_barrier_eV": {"r²SCAN": 2.63, "PBEsol": 2.36, "RPBE": 2.32}}, "lowest_route_along_[1-12]": {"hops_in_a_repeat": 19, "repeat_A": {"[-111]": 2.73, "[1-12]": 7.72}, "highest_hop": 4, "migration_barrier_eV": {"r²SCAN": 2.9, "PBEsol": 3.12, "RPBE": 2.72}}}, {"defect": "S as an interstitial, or on a site beside an interstitial Mo atom", "searched": {"PET-MAD": {"starts": 269, "forms": 92, "paths": 997}, "r²SCAN": {"forms": 22, "paths": 41, "further_tops_looked_at": 83}}, "forms": [{"form": "A", "S": {"height_A": -1.45, "neighbours_A": {"Mo": [2.35, 2.36, 2.37, 2.44, 2.51, 2.57]}, "next_atom_beyond_those_A": 2.96, "Voronoi_volume_A3": 13.8, "from_the_nearest_Mo_site_A": 1.78, "Bader_charge_e": -1.09}, "over_the_lowest_form_eV": {"r²SCAN": 0.0}}, {"form": "B", "S": {"height_A": -1.45, "neighbours_A": {"Mo": [2.36, 2.36, 2.37, 2.4, 2.42]}, "next_atom_beyond_those_A": 2.83, "Voronoi_volume_A3": 14.3, "from_the_nearest_Mo_site_A": 1.5, "Bader_charge_e": -1.06}, "host_atoms_well_off_their_sites": 1, "over_the_lowest_form_eV": {"r²SCAN": 0.46}}, {"form": "C", "S": {"height_A": -1.2, "neighbours_A": {"Si": [2.27], "Mo": [2.35, 2.36, 2.36, 2.44, 2.5]}, "next_atom_beyond_those_A": 3.21, "Voronoi_volume_A3": 14.3, "from_the_nearest_Mo_site_A": 1.81, "Bader_charge_e": -1.35}, "over_the_lowest_form_eV": {"r²SCAN": 0.86}}, {"form": "D", "S": {"height_A": -1.58, "neighbours_A": {"Mo": [2.26, 2.27, 2.36, 2.45, 2.52, 2.52]}, "next_atom_beyond_those_A": 2.84, "Voronoi_volume_A3": 13.4, "from_the_nearest_Mo_site_A": 1.21, "Bader_charge_e": -1.13}, "Mo_atom_farthest_off_a_site": {"height_A": -1.16, "neighbours_A": {"S": [2.26], "Mo": [2.58, 2.61, 2.65, 2.76, 2.95], "Si": [2.63, 2.67], "C": [2.97]}, "next_atom_beyond_those_A": 3.1, "Voronoi_volume_A3": 14.8, "from_the_nearest_Mo_site_A": 1.29}, "S_to_that_A": 2.26, "host_atoms_well_off_their_sites": 1, "over_the_lowest_form_eV": {"r²SCAN": 1.04}}, {"form": "E", "S": {"height_A": -1.54, "neighbours_A": {"Mo": [2.31, 2.33, 2.38, 2.44, 2.48, 2.51]}, "next_atom_beyond_those_A": 2.87, "Voronoi_volume_A3": 13.8, "from_the_nearest_Mo_site_A": 1.42, "Bader_charge_e": -1.11}, "host_atoms_well_off_their_sites": 2, "over_the_lowest_form_eV": {"r²SCAN": 1.26}}], "lowest_form_over_the_lowest_state_of_S_here_eV": {"r²SCAN": 0.24, "PBEsol": 0.24, "RPBE": 0.28}, "main_hops": [{"hop": 1, "between_forms": ["E", "B"], "atoms_that_move_A": [["S", 2.54], ["Mo", 1.25], ["Mo", 1.13], ["Mo", 0.91]], "S_at_the_top": {"height_A": -1.47, "neighbours_A": {"Mo": [2.29, 2.31, 2.31, 2.43, 2.52, 2.67, 2.99], "Si": [2.73]}, "next_atom_beyond_those_A": 3.3, "Voronoi_volume_A3": 13.4, "Bader_charge_e": -1.16}, "top_over_its_two_ends_eV": {"r²SCAN": [0.4, 1.2]}, "top_over_the_lowest_form_eV": {"r²SCAN": 1.66}}, {"hop": 2, "between_forms": ["D", "C"], "atoms_that_move_A": [["S", 2.8], ["Mo", 1.68]], "S_at_the_top": {"height_A": -1.37, "neighbours_A": {"Mo": [2.27, 2.29, 2.31, 2.34, 2.58]}, "next_atom_beyond_those_A": 2.9, "Voronoi_volume_A3": 14.0, "Bader_charge_e": -1.06}, "top_over_its_two_ends_eV": {"r²SCAN": [0.99, 1.17]}, "top_over_the_lowest_form_eV": {"r²SCAN": 2.03}}], "lowest_route_along_[-111]": {"hops_in_a_repeat": 5, "repeat_A": {"[-111]": 5.46, "[1-12]": 0.0}, "highest_hop": 1, "migration_barrier_eV": {"r²SCAN": 1.66, "PBEsol": 1.63, "RPBE": 1.54}}, "lowest_route_along_[1-12]": {"hops_in_a_repeat": 6, "repeat_A": {"[-111]": 2.73, "[1-12]": 7.72}, "highest_hop": 2, "migration_barrier_eV": {"r²SCAN": 2.03, "PBEsol": 2.04, "RPBE": 1.82}}}], "result": {"in the perfect crystal": {"carried_in_r²SCAN_by": "S as an interstitial, or on a site beside an interstitial Mo atom", "activation_energy_eV": {"r²SCAN": 2.89, "PBEsol": 3.11, "RPBE": 2.74}}, "along [-111]": {"carried_in_r²SCAN_by": "S as an interstitial, or on a site beside an interstitial Mo atom", "activation_energy_eV": {"r²SCAN": 1.9, "PBEsol": 1.87, "RPBE": 1.82}}, "along [1-12]": {"carried_in_r²SCAN_by": "S as an interstitial, or on a site beside an interstitial Mo atom", "activation_energy_eV": {"r²SCAN": 2.26, "PBEsol": 2.28, "RPBE": 2.1}}, "segregation_energy_eV_negative_if_bound": {"r²SCAN": -2.01, "PBEsol": -1.62, "RPBE": -1.78}, "easiest_top_over_the_lowest_state_in_the_perfect_crystal_eV": {"r²SCAN": -0.12, "PBEsol": 0.25, "RPBE": 0.04}, "easiest_direction_less_the_perfect_crystal_eV": {"r²SCAN": -1.0, "PBEsol": -1.24, "RPBE": -0.92}, "agreement": "The methods agree on the sign. In r²SCAN, PBEsol and RPBE the activation energy is lower along the interface. They span 0.32 eV, or 26% of the largest.", "with_the_segregation_energy_counted": {"about": "That difference plus the segregation energy is the change in the activation energy of the flux of S, while it's dilute and in equilibrium with the perfect crystal. A strongly bound one soon fills its sites, and then gains less.", "easiest_direction_less_the_perfect_crystal_eV": {"r²SCAN": -3.01, "PBEsol": -2.86, "RPBE": -2.71}, "agreement": "The methods agree on the sign. In r²SCAN, PBEsol and RPBE that flux has a lower activation energy along the interface. They span 0.30 eV, or 10% of the largest."}, "log10_rates": {"about": "The common logarithm of (kT/h) exp(−E/kT), per second, with that activation energy as E. The prefactor is assumed, and entropies and correlation are left out, so it may be off by a few powers of ten.", "at_100_C": {"easiest direction": {"r²SCAN": -12.8, "PBEsol": -12.4, "RPBE": -11.7, "spread": 1.1}, "perfect crystal": {"r²SCAN": -26.1, "PBEsol": -29.1, "RPBE": -24.1, "spread": 5.0}}, "at_400_C": {"easiest direction": {"r²SCAN": -1.1, "PBEsol": -0.9, "RPBE": -0.5, "spread": 0.6}, "perfect crystal": {"r²SCAN": -8.5, "PBEsol": -10.1, "RPBE": -7.4, "spread": 2.7}}}}, "structures": {"of": "S as an interstitial, or on a site beside an interstitial Mo atom, at the interface, relaxed in r²SCAN", "cell_A": [[-2.7286, 7.7175, 0.0], [-10.9142, 0.0, 0.0], [0.1092, -0.5503, 23.1472]], "interface_at_z_A": 11.57, "symbols": "Si Si Si Si Si Si Si Si Si Si C C C C C C C C C C Mo Mo Mo Mo Mo Mo Mo Mo Mo Mo Mo Mo Si Si Si Si Si Si Si Si Si Si C C C C C C C C C C Si Si Si Si Si Si Si Si Si Si C C C C C C C C C C Si Si Si Si Si Si Si Si Si Si C C C C C C C C C C Mo Mo Mo Mo Mo Mo Mo Mo Mo Mo Mo Mo Mo Mo Mo Mo Mo Mo Mo Mo Mo Mo Mo Mo Mo Mo Mo Mo Mo Mo Mo Mo Mo Mo Mo Mo Mo Mo Mo Mo Mo Mo Mo Mo Mo Mo Mo Mo Mo Mo Mo Mo Mo Mo Mo Mo Mo Mo S", "lowest_form_A": [[2.73, -4.57, 20.08], [2.73, -1.49, 20.02], [5.46, -6.15, 20.09], [5.44, -3.02, 20.08], [8.15, -7.68, 20.03], [8.19, -4.57, 20.08], [8.18, -1.49, 20.02], [10.92, -6.15, 20.09], [10.9, -3.02, 20.08], [2.69, -7.68, 20.03], [3.64, -3.02, 20.58], [6.36, -7.69, 20.55], [6.38, -4.57, 20.77], [6.39, -1.48, 20.67], [9.07, -6.13, 20.8], [9.09, -3.02, 20.58], [11.82, -7.69, 20.55], [11.84, -4.57, 20.77], [0.93, -1.48, 20.67], [3.62, -6.13, 20.8], [1.3, -2.69, 22.59], [3.32, -7.82, 22.62], [2.3, -5.28, 22.69], [4.06, -2.7, 22.7], [6.01, -7.83, 22.69], [5.06, -5.27, 22.64], [6.76, -2.69, 22.59], [8.78, -7.82, 22.62], [7.76, -5.28, 22.69], [9.51, -2.7, 22.7], [11.47, -7.83, 22.69], [10.52, -5.27, 22.64], [2.61, -7.69, 12.59], [2.6, -4.6, 12.56], [2.56, -1.56, 12.62], [5.3, -6.14, 12.5], [5.29, -3.0, 12.6], [8.08, -7.7, 12.52], [8.08, -4.56, 12.5], [8.06, -1.5, 12.52], [10.86, -6.16, 12.59], [10.77, -3.08, 12.56], [3.52, -6.14, 13.18], [3.51, -3.06, 13.22], [6.25, -7.67, 13.11], [6.25, -4.6, 13.12], [6.26, -1.49, 13.2], [8.98, -6.13, 13.11], [8.97, -3.05, 13.16], [11.72, -7.7, 13.21], [11.72, -4.6, 13.2], [0.78, -1.53, 13.22], [0.82, -1.52, 15.09], [3.56, -6.14, 15.06], [3.55, -3.06, 15.09], [6.29, -7.68, 15.03], [6.28, -4.59, 15.02], [6.29, -1.5, 15.07], [9.01, -6.13, 15.03], [9.01, -3.05, 15.05], [11.75, -7.69, 15.08], [11.74, -4.59, 15.08], [4.48, -7.68, 15.65], [4.48, -4.6, 15.66], [4.48, -1.5, 15.66], [7.2, -6.13, 15.64], [7.2, -3.06, 15.64], [9.93, -7.66, 15.65], [9.93, -4.59, 15.66], [9.94, -1.51, 15.68], [12.66, -6.14, 15.68], [1.75, -3.06, 15.68], [1.77, -3.05, 17.57], [4.51, -7.67, 17.55], [4.5, -4.58, 17.57], [4.5, -1.5, 17.56], [7.22, -6.13, 17.55], [7.23, -3.05, 17.55], [9.96, -7.67, 17.55], [9.95, -4.58, 17.57], [9.96, -1.51, 17.57], [12.68, -6.13, 17.57], [2.69, -1.5, 18.12], [5.41, -6.12, 18.18], [5.44, -3.05, 18.16], [8.16, -7.67, 18.15], [8.14, -4.6, 18.17], [8.14, -1.5, 18.12], [10.87, -6.12, 18.18], [10.89, -3.05, 18.17], [2.71, -7.67, 18.15], [2.69, -4.6, 18.18], [11.31, -3.41, 1.7], [10.42, -0.84, 1.71], [12.25, -5.98, 1.68], [3.12, -3.43, 1.66], [2.21, -0.86, 1.71], [4.06, -6.0, 1.71], [5.85, -3.41, 1.7], [4.97, -0.84, 1.71], [6.79, -5.98, 1.67], [8.57, -3.43, 1.66], [7.67, -0.86, 1.7], [9.52, -6.0, 1.71], [10.43, -4.7, 3.9], [9.53, -2.11, 3.92], [11.34, -7.28, 3.93], [2.24, -4.7, 3.91], [1.34, -2.13, 3.91], [3.15, -7.27, 3.92], [4.97, -4.7, 3.9], [4.07, -2.12, 3.92], [5.88, -7.28, 3.92], [7.7, -4.69, 3.91], [6.8, -2.13, 3.91], [8.61, -7.27, 3.9], [9.53, -5.96, 6.13], [8.65, -3.4, 6.12], [7.72, -0.83, 6.11], [12.27, -5.96, 6.12], [11.36, -3.4, 6.13], [10.47, -0.83, 6.14], [4.06, -5.97, 6.11], [3.19, -3.41, 6.13], [2.27, -0.83, 6.11], [6.82, -5.96, 6.09], [5.91, -3.41, 6.13], [5.01, -0.85, 6.12], [8.68, -7.3, 8.33], [7.79, -4.65, 8.36], [6.91, -2.18, 8.39], [11.33, -7.18, 8.33], [10.47, -4.62, 8.36], [9.62, -2.05, 8.4], [3.16, -7.29, 8.42], [2.31, -4.69, 8.38], [1.47, -2.13, 8.42], [5.87, -7.22, 8.22], [4.96, -4.7, 8.35], [4.2, -2.12, 8.38], [8.9, -3.07, 10.61], [3.4, -3.15, 10.56], [6.11, -1.42, 10.64], [0.63, -1.53, 10.69], [5.96, -8.2, 10.54], [11.91, -7.81, 10.62], [9.49, -6.15, 10.54], [3.59, -6.08, 10.63], [6.07, -4.17, 10.6], [11.78, -4.54, 10.61], [7.18, -6.22, 10.12]], "top_of_the_easiest_route_A": [[2.73, -4.57, 20.08], [2.73, -1.49, 20.02], [5.46, -6.15, 20.09], [5.44, -3.02, 20.08], [8.15, -7.68, 20.03], [8.19, -4.57, 20.08], [8.18, -1.49, 20.02], [10.92, -6.15, 20.09], [10.9, -3.02, 20.08], [2.69, -7.68, 20.03], [3.64, -3.02, 20.58], [6.36, -7.69, 20.55], [6.38, -4.57, 20.77], [6.39, -1.48, 20.67], [9.07, -6.13, 20.8], [9.09, -3.02, 20.58], [11.82, -7.69, 20.55], [11.84, -4.57, 20.77], [0.93, -1.48, 20.67], [3.62, -6.13, 20.8], [1.3, -2.69, 22.59], [3.32, -7.82, 22.62], [2.3, -5.28, 22.69], [4.06, -2.7, 22.7], [6.01, -7.83, 22.69], [5.06, -5.27, 22.64], [6.76, -2.69, 22.59], [8.78, -7.82, 22.62], [7.76, -5.28, 22.69], [9.51, -2.7, 22.7], [11.47, -7.83, 22.69], [10.52, -5.27, 22.64], [2.78, -7.67, 12.57], [2.74, -4.6, 12.58], [2.77, -1.46, 12.54], [5.49, -6.1, 12.54], [5.42, -3.04, 12.55], [8.17, -7.63, 12.58], [8.23, -4.6, 12.52], [8.24, -1.48, 12.64], [10.95, -6.13, 12.54], [11.04, -3.04, 12.63], [3.68, -6.12, 13.18], [3.65, -3.04, 13.18], [6.39, -7.64, 13.21], [6.41, -4.56, 13.15], [6.39, -1.49, 13.13], [9.13, -6.13, 13.16], [9.14, -3.05, 13.14], [11.87, -7.65, 13.21], [11.87, -4.61, 13.23], [0.98, -1.48, 13.22], [0.94, -1.49, 15.09], [3.66, -6.12, 15.07], [3.65, -3.04, 15.06], [6.38, -7.66, 15.08], [6.39, -4.57, 15.04], [6.38, -1.49, 15.05], [9.11, -6.12, 15.06], [9.12, -3.05, 15.05], [11.85, -7.67, 15.08], [11.85, -4.6, 15.1], [4.57, -7.65, 15.68], [4.57, -4.58, 15.66], [4.57, -1.49, 15.66], [7.3, -6.11, 15.66], [7.3, -3.04, 15.64], [10.02, -7.67, 15.65], [10.02, -4.59, 15.67], [10.04, -1.5, 15.66], [12.76, -6.14, 15.69], [1.84, -3.05, 15.68], [1.83, -3.04, 17.56], [4.56, -7.66, 17.56], [4.56, -4.58, 17.57], [4.56, -1.5, 17.56], [7.28, -6.12, 17.57], [7.29, -3.04, 17.55], [10.02, -7.67, 17.55], [10.01, -4.58, 17.57], [10.02, -1.5, 17.56], [12.74, -6.13, 17.58], [2.74, -1.5, 18.12], [5.46, -6.11, 18.18], [5.49, -3.04, 18.17], [8.21, -7.66, 18.15], [8.19, -4.59, 18.18], [8.19, -1.5, 18.12], [10.91, -6.11, 18.18], [10.94, -3.04, 18.17], [2.76, -7.67, 18.16], [2.74, -4.59, 18.18], [11.26, -3.43, 1.7], [10.38, -0.86, 1.71], [12.2, -6.0, 1.67], [3.06, -3.45, 1.66], [2.15, -0.88, 1.7], [4.0, -6.02, 1.71], [5.8, -3.43, 1.7], [4.92, -0.86, 1.71], [6.75, -6.0, 1.67], [8.52, -3.45, 1.66], [7.61, -0.88, 1.7], [9.47, -6.02, 1.71], [10.34, -4.73, 3.89], [9.42, -2.15, 3.92], [11.25, -7.31, 3.91], [2.15, -4.73, 3.91], [1.24, -2.16, 3.91], [3.05, -7.3, 3.9], [4.88, -4.74, 3.89], [3.96, -2.15, 3.92], [5.78, -7.31, 3.92], [7.6, -4.73, 3.9], [6.7, -2.16, 3.9], [8.5, -7.3, 3.9], [9.39, -6.03, 6.09], [8.5, -3.47, 6.09], [7.56, -0.86, 6.09], [12.12, -6.03, 6.12], [11.22, -3.46, 6.11], [10.31, -0.88, 6.14], [3.93, -6.03, 6.14], [3.05, -3.47, 6.12], [2.1, -0.88, 6.12], [6.67, -6.02, 6.13], [5.74, -3.47, 6.11], [4.82, -0.87, 6.1], [8.42, -7.32, 8.38], [7.61, -4.79, 8.33], [6.6, -2.18, 8.15], [11.13, -7.23, 8.36], [10.29, -4.77, 8.32], [9.41, -2.11, 8.29], [2.92, -7.33, 8.44], [2.2, -4.74, 8.32], [1.19, -2.28, 8.38], [5.59, -7.34, 8.34], [4.86, -4.75, 8.41], [3.94, -2.12, 8.38], [9.86, -3.3, 10.58], [3.47, -3.14, 10.6], [5.8, -1.38, 10.61], [1.0, -1.33, 10.62], [6.43, -7.57, 10.59], [11.92, -7.92, 10.74], [9.17, -6.14, 10.6], [3.76, -6.11, 10.6], [6.4, -4.41, 10.63], [11.96, -4.82, 10.55], [7.82, -2.39, 10.1]]}, "run_times": ["search for forms and paths on the learned potential PET-MAD, 56 runs (127 to 151 atoms): 2 to 2,373 s each on 8 vCPUs (AMD EPYC, AMD EPYC 9755, Intel Xeon).", "search for forms and paths on the learned potential PET-MAD, 3 runs (149 to 151 atoms): 158 to 6,244 s each on 16 vCPUs (AMD EPYC, AMD EPYC 9755).", "force constants on the learned potential PET-MAD, from which DFT's optimiser starts, 48 runs (149 to 151 atoms): 34 to 312 s each on 8 vCPUs (AMD EPYC, AMD EPYC 9755, Intel Xeon).", "r²SCAN relaxations of forms, paths and saddles in the DFT code, 63 runs (149 to 151 atoms): 13 to 274 s each on one H100.", "r²SCAN single point, with a search for lower electronic states, in the DFT code, 20 runs (128 to 151 atoms): 33 to 65 s each on one H100.", "PBEsol stresses of the perfect crystal, for its lattice, in the DFT code (1 atoms): 5 s on 16 vCPUs (AMD EPYC).", "PBEsol single point, with a search for lower electronic states, in the DFT code, 11 runs (128 to 151 atoms): 20 to 30 s each on one H100.", "RPBE stresses of the perfect crystal, for its lattice, in the DFT code (1 atoms): 4 s on 16 vCPUs (AMD EPYC).", "RPBE single point, with a search for lower electronic states, in the DFT code, 11 runs (128 to 151 atoms): 17 to 37 s each on one H100.", "r²SCAN single point, with a search for lower electronic states, in the DFT code (150 atoms): 35 s on one H200.", "PBEsol single point, with a search for lower electronic states, in the DFT code, 2 runs (128 to 150 atoms): 23 to 24 s each on one H200.", "RPBE single point, with a search for lower electronic states, in the DFT code, 2 runs (128 to 150 atoms): 18 to 21 s each on one H200.", "r²SCAN relaxations of forms, paths and saddles in the DFT code, 3 runs (128 to 129 atoms): 614 to 1,434 s each on 8 vCPUs (AMD EPYC, AMD EPYC 9755).", "r²SCAN single point, with a search for lower electronic states, in the DFT code (128 atoms): 265 s on 16 vCPUs (AMD EPYC)."]}